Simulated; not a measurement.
{"formula": "ZnSeO3", "space_group": "Pnma", "property": "point defect", "of": {"defect": "F on O's site", "site": ["O", "8d", 0.1878, 0.0777, 0.3679]}, "method": {"name": "HSE06 supercell at one k-point, with the atoms held where r²SCAN left them after a search in PBEsol, and corrected for its size", "program": "VASP 6.6.1, with our DFT code for the band gap and the permittivities, and pydefect 0.10.1 for the correction"}, "notes": ["Charges from +1 to −1 were calculated, in a supercell of 80 atoms whose images lie 10.1 Å apart. There, at one mean-value k-point, away from Γ, VASP relaxed twelve defect structures with PBEsol, and then, with r²SCAN, the best at each charge that the defect held. A relaxation stops, often at its first step in the second functional, once it is predicted to gain under 4 meV more in the first or 8 meV in the second, and that gain is counted. One that runs out of steps may have up to 50 meV left. The size correction (after Kumagai and Oba) uses a static permittivity of 10 to 21 by axis. Of two sites it is on the one that is lowest at a charge of +1, by 0.24 eV in PBEsol. Its other charges were started only there, and on another site its levels may differ.", "Only the nearest neighbours are listed, so longer bonds may be left out.", "The remaining notes are on the crystal's structure and ground state.", "A real form can lie above another if it is made at high pressure or temperature. DFT can also misrank two forms, as r²SCAN puts rutile above anatase, and hcp Co above bcc.", "The gap in r²SCAN is typically 20 to 30% too narrow, by our tests."], "caution": "Some of these results are doubtful; see the notes after them.", "structure": {"cell": {"a": 5.929, "b": 7.661, "c": 5.046}, "sites": [["Zn", "4a", 0, 0, 0], ["Se", "4c", 0.0271, 0.25, 0.484], ["O", "4c", 0.0743, 0.25, 0.8203], ["O", "8d", 0.1878, 0.0777, 0.3679]], "relaxed_in": "r²SCAN", "starting_structure": "a calculated one from the Materials Project"}, "values": {"host_band_gap_eV": 5.18, "stable_charges": [1, 0, -1], "transition_levels": [{"charges": "+1/0", "above_valence_band_eV": 2.63, "below_conduction_band_eV": 2.55}, {"charges": "0/-1", "above_valence_band_eV": 3.36, "below_conduction_band_eV": 1.81}]}, "ground_state": {"method": "r²SCAN", "program": "our DFT code", "energy_above_hull_meV_per_atom": 44, "magnetic_order": "none"}, "notes_on_the_results": {"notes": ["VASP then ran HSE06 on three of the defect's structures and on the perfect cell, with the atoms held. Those are the states that were stable in r²SCAN or might become so, and the hybrid hasn't tested any other charge. The valence-band top is the perfect cell's highest level, moved by r²SCAN's step from its k-point to the true top, and the gap of 5.2 eV is HSE06's by our DFT code.", "As the Fermi level rises through the gap, the defect's charge goes from +1 to 0, then −1. (+1/0) lies 2.63 eV above the valence-band top and 2.55 eV below the conduction-band bottom. (0/−1) lies 3.36 eV above the valence-band top and 1.81 eV below the conduction-band bottom.", "Counting from the valence-band top, the study from r²SCAN's energies, in the same gap, has (+1/0) at 2.54 eV; (0/−1) at 3.29 eV.", "At a charge of +1, it has 1 Se at 2.04 Å and 2 Zn at 2.20 to 2.40 Å, where O had 1 Se at 1.73 Å and 2 Zn at 2.06 to 2.25 Å. At a charge of 0, with one unpaired electron and 64% of the atoms' spin on one Se, it has 2 Zn at 1.98 to 2.13 Å, where O had 1 Se at 1.73 Å and 2 Zn at 2.06 to 2.25 Å (of which 1 Se is now 2.48 Å away), and lies 0.4 Å off the site. At a charge of −1, it has 2 Zn at 1.94 to 2.13 Å, where O had 1 Se at 1.73 Å and 1 Zn at 2.06 Å (of which 1 Se is now 2.38 Å away), and lies 0.8 Å off the site.", "HSE06 often makes so wide a gap too narrow, by a few tenths of an eV or, in the widest, by over 2 eV, so levels may lie further from one edge or both than is given, and one just inside the true gap may be missed.", "The remaining notes are on the crystal's structure and ground state.", "The crystal lies 44 meV per atom above another structure of this formula, a measured one (COD 9017370) in space group Pbca."], "on_the_method": {"known_error": "Twenty donors' levels were 0.13 eV from measured ones on average, but the eight deeper than 0.1 eV were 0.3 off and the worst 1.2."}}, "run_times": {"this_property": ["Our DFT code, r²SCAN single point (20 atoms, 54 k-points): 9 s on 4 vCPUs (Intel Xeon 6975P-C).", "Our DFT code, HSE06 single point with band energies (20 atoms, 24 k-points, bands at 3 k-points): 77 s on 16 vCPUs (Intel Xeon).", "Our DFT code, r²SCAN single point with band energies (20 atoms, 96 k-points, bands at 4 k-points): 12 s on 4 vCPUs (Intel Xeon).", "Our DFT code, r²SCAN DFPT Γ-point phonons, permittivity and Born charges with their ground state (20 atoms, 54 k-points, further k-points of its own for the field's response): 56 s on 16 vCPUs (AMD EPYC).", "pydefect, finite-size charge corrections, 13 runs: 2 to 3 s each on 4 vCPUs (AMD EPYC), summing to 30 s.", "Its runs, timed or not, include those on the perfect crystal, and the semilocal search for the defect's structures."]}}